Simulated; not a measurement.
{"formula": "Er3Pd7P4", "space_group": "C2/m", "property": "electric field gradients and quadrupole couplings", "method": {"name": "r²SCAN", "program": "our DFT code", "known_error": "In our tests on 74 crystals, 83 quadrupole couplings of various elements lay typically 10% from the measured ones, and within 25% four times in five, though small ones can be far off."}, "notes": ["The gradients are for atoms at rest. Vzz is the tensor's principal value of largest size. A site's number counts its element's sites in the structure's order.", "In our tests on five metals of lanthanides with 4f in the core, each relaxed in both codes, our DFT code's and VASP's gradients at atoms other than the lanthanide and Pt differed by up to a quarter, and small ones and their asymmetries by more.", "The remaining notes are on the crystal's structure and ground state.", "Er is calculated as trivalent, with its 4f electrons held in the core, so their moment and levels are left out. Its PAW file is pslibrary's, regenerated with an added f projector that was set by agreement with VASP."], "values": {"sites": {"Er1": {"Vzz_1e21_V_per_m2": null}, "Er2": {"Vzz_1e21_V_per_m2": null}, "Pd1": {"Vzz_1e21_V_per_m2": null}, "Pd2": {"Vzz_1e21_V_per_m2": null}, "Pd3": {"Vzz_1e21_V_per_m2": null}, "Pd4": {"Vzz_1e21_V_per_m2": null}, "P1": {"Vzz_1e21_V_per_m2": -3.71, "asymmetry": 0.47, "Vzz_axis": "at 43° to its shortest bond (to Pd)"}, "P2": {"Vzz_1e21_V_per_m2": 2.91, "asymmetry": 0.19, "Vzz_axis": "at 16° to its shortest bond (to Pd)"}}}, "structure": {"cell": {"a": 15.222, "b": 3.962, "c": 9.322, "beta": 125.59}, "sites": [["Er", "2a", 0, 0, 0], ["Er", "4i", 0.3199, 0, 0.3242], ["Pd", "2c", 0, 0, 0.5], ["Pd", "4i", 0.1679, 0, 0.4206], ["Pd", "4i", 0.3044, 0, 0.9696], ["Pd", "4i", 0.4902, 0, 0.7149], ["P", "4i", 0.106, 0, 0.8193], ["P", "4i", 0.3416, 0, 0.7493]], "relaxed_in": "r²SCAN", "starting_structure": "a calculated one from the Materials Project"}, "ground_state": {"method": "r²SCAN", "program": "our DFT code", "energy_above_hull_meV_per_atom": 7, "magnetic_order_without_4f_moments": "none"}, "notes_on_the_results": {"notes": ["In 10²¹ V/m², Vzz comes out as −6.36 (asymmetry 0.56) at Er1 and +3.68 (asymmetry 0.64) at Er2. That isn't given as a value, since the 4f electrons are frozen as a round shell, which leaves out their own gradient.", "In 10²¹ V/m², Vzz comes out as −7.43 (asymmetry 0.26) at Pd1, +3.83 (asymmetry 0.30) at Pd2, −3.19 (asymmetry 0.26) at Pd3 and −3.72 (asymmetry 0.69) at Pd4. That isn't given as a value, since it's what is left of large parts that cancel, on which our codes have disagreed.", "By Löwdin's projections, P1's p orbital along the axis of Vzz holds 1.32 electrons, and the two across it 1.23 each on average; P2's p orbital along the axis of Vzz holds 1.25 electrons, and the two across it 1.32 each on average. These counts move charge from anions to cations, so they compare only between sites with like neighbours, and to about 0.03 electron. In our tests an imbalance of under 0.2 electron followed the gradient poorly."]}, "run_times": {"this_property": ["Our DFT code, r²SCAN single point with electric field gradients, 2 runs (14 atoms): 20 s (432 k-points) and 38 s (864 k-points) on 16 vCPUs (AMD EPYC).", "Our DFT code, r²SCAN single point (14 atoms, 432 k-points): 28 s on 16 vCPUs (AMD EPYC).", "Together these used 23 vCPU-minutes."]}}